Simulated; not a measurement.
{"formula": "Nb6MnIn", "space_group": "Pm-3", "property": "magnetic moments under pressure", "method": {"name": "r²SCAN, from cells of slightly less and more volume with the shape and atoms relaxed, at 0 K", "program": "dft", "known_error": "In our tests of r²SCAN on three strongly magnetic metals, the net moment's fall with pressure was within 12% of the measured one in two of them, but three times too small in YFe₂, and in 29 crystals whose d ln m/d ln V was 1 or more, another meta-GGA found no magnetic order in half, and typically differed by a factor of two in the rest."}, "notes": ["The remaining notes are on the crystal's structure and ground state.", "r²SCAN can give a metal moments that are too large, or that the real one lacks, and can choose the wrong order."], "structure": {"cell": {"a": 5.238}, "sites": [["Nb", "6f", 0.2419, 0, 0.5], ["Mn", "1a", 0, 0, 0], ["In", "1b", 0.5, 0.5, 0.5]], "relaxed_in": "r²SCAN", "starting_structure": "a calculated one from the Alexandria database"}, "values": {"log_moment_slope_with_log_volume": 1.66, "hydrostatic_bulk_modulus_GPa": 157}, "ground_state": {"method": "r²SCAN", "program": "dft", "energy_above_hull_meV_per_atom": 9, "magnetic_order": "ferrimagnetic"}, "notes_on_the_results": {"notes": ["With 2% less and more volume (steps of 0.02 in ln V), and the shape and atoms relaxed, in the same magnetic order, the pressure changes by +3.26 and −3.01 GPa, which is a bulk modulus of 157 GPa.", "The integral of the spin density's size, which is 0.80 μB per atom, changes by −3.38% when squeezed and by +3.24% when stretched, so d ln m/d ln V is 1.66. The net moment changes by +0.034 and −0.037 μB per formula unit."]}, "run_times": {"this_property": ["r²SCAN relaxation in a fixed cell, 3 runs (8 atoms, 686 k-points, spin-polarised): from 8 s (1 step) to 14 s (3 steps) on 16 vCPUs, summing to 35 s."]}}